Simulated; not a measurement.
{"formula": "LaMn3Cr4O12", "space_group": "Im-3", "property": "surface energy and band edges", "of": {"face": "(2 1 1)", "terminations": ["half a plane of O, with O at 0.21 Å and O at 0.48 Å beneath it as cut", "half a plane of O, with O at 0.40 Å and O at 0.73 Å beneath it as cut"]}, "method": {"name": "r²SCAN+U (U = 1.7 eV on Mn and 1 eV on Cr) on a slab", "program": "dft"}, "notes": ["The cut leaves half of one plane on each side, and a face that ends in a whole plane can have very different values.", "The cut breaks 11.9 Cr–O (1.98 Å), 6.7 La–O (2.64 Å) and 5.2 Mn–O (1.93 Å) bonds per nm², besides 8.2 Mn–O (2.78 Å) contacts, for the two new faces together.", "The slab's two sides differ, so its energy and stress are their means, and any pair of numbers is in the order of the terminations.", "With a U, the d or f electrons at a face may have several states, and no other was sought.", "The slab is bare and stoichiometric. A learned potential (PET-OMat) chose its cut.", "The remaining notes are on the crystal's structure and ground state.", "In our tests on oxides, the gap in r²SCAN with a U missed measured ones by 0.5 eV on average, and was about as often too wide as too narrow.", "r²SCAN+U can choose the wrong magnetic order, or give one to a crystal that really has none."], "caution": "Some of these results are doubtful; see the notes after them.", "values": {"mean_surface_energy_J_per_m2": null, "ionisation_energy_eV": null, "electron_affinity_eV": null}, "structure": {"cell": {"a": 7.409}, "sites": [["La", "2a", 0, 0, 0], ["Mn", "6b", 0, 0.5, 0.5], ["Cr", "8c", 0.25, 0.25, 0.25], ["O", "24g", 0, 0.1772, 0.3098]], "relaxed_in": "r²SCAN+U (U = 1.7 eV on Mn and 1 eV on Cr)", "starting_structure": "a calculated one from the Materials Project", "slab": {"atoms": 240, "thickness_A": 18.1, "surface_cell": {"a": 10.48, "b": 12.83, "gamma": 90.0}}}, "ground_state": {"method": "r²SCAN+U", "program": "dft", "energy_above_hull_meV_per_atom": 0, "magnetic_order": "antiferromagnetic"}, "notes_on_the_results": {"notes": ["As cut, the slab has an electric field inside, from a polar cut or from charge that passes between its sides, and it wasn't relaxed. Another termination of this face needn't have one. Such a field tilts a slab's levels, and makes its energy depend on its thickness. So its figures are unreliable, and none is given as a value."], "on_the_method": {"known_error": "None applies, since it gives no value."}}, "run_times": {"this_property": ["The learned potential PET-OMat, first guess at the structure, which DFT may not use (40 atoms): 10 s on 4 vCPUs (AMD EPYC).", "The learned potential PET-OMat, screening and relaxations of candidate slabs, 6 runs: from 12 s (at most 96 atoms) to 4.8 min (at most 200 atoms, 4 faces) on 16 vCPUs, summing to 16 min.", "r²SCAN+U single point, 14 runs (spin-polarised): from 26 s (40 atoms, 84 k-points) to 25 min (240 atoms, 4 k-points, cell with vacuum) on 16 vCPUs, summing to 90 min.", "r²SCAN+U single point, 4 runs (40 atoms, spin-polarised): from 47 s (36 k-points) to 75 s (33 k-points) on 4 vCPUs, summing to 3.7 min.", "r²SCAN+U single point, 6 runs (spin-polarised, cell with vacuum): from 21 min (320 atoms, 3 k-points) to 2.2 h (240 atoms, 30 k-points) on 32 vCPUs (Intel Xeon), summing to 7.8 h.", "r²SCAN+U relaxation in a fixed cell, 8 runs (spin-polarised): from 87 s (40 atoms, 30 k-points, 5 steps) to 14 min (120 atoms, 9 k-points, cell with vacuum, 6 steps) on 16 vCPUs, summing to 45 min.", "r²SCAN+U single point with band energies, 2 runs (120 atoms, spin-polarised, cell with vacuum): 12 min (16 k-points, bands at 20 k-points) and 24 min (12 k-points, bands at 17 k-points) on 16 vCPUs.", "r²SCAN+U single point with band energies (40 atoms, 3×3×3 k-mesh, bands at 1 k-point, spin-polarised): 24 s on 4 vCPUs (AMD EPYC).", "HSE06 single point with band energies (40 atoms, 3×3×3 k-mesh, bands at 1 k-point, spin-polarised): 67 s on 32 vCPUs (Intel Xeon).", "HSE06 single point, unfinished (80 atoms, 6 k-points, spin-polarised, cell with vacuum): 20 h on 32 vCPUs (Intel Xeon).", "HSE06 single point (80 atoms, 9 k-points, spin-polarised, cell with vacuum): 3.5 h on 32 vCPUs (Intel Xeon).", "Together these used 1053 vCPU-hours.", "These runs were for 6 cuts of its faces together."]}}